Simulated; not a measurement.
{"formula": "Cu5Au7", "space_group": "C2/m", "property": "plasma frequency and Fermi velocity", "method": {"name": "r²SCAN", "program": "The DFT code and BoltzTraP2 26.3.1", "known_error": "In our tests on 28 metals, its plasma frequencies missed the measured ones by 13% in the median and were mostly too high, most of all in the magnets Fe and FeSn, at 1.7 and 2.6 times the measured."}, "notes": ["BoltzTraP2 interpolated the bands from 2378 irreducible k-points. The sums over the Fermi surface are at 300 K, without spin–orbit coupling. The plasma frequency is Drude's, unscreened. All electrons are taken to have one mean free path λ, which isn't calculated. Correlations that make electrons heavier are left out."], "values": {"plasma_frequency_eV": 7.22, "rms_fermi_velocity_1e5_m_per_s": 10.6, "resistivity_times_mean_free_path_1e-16_ohm_m2": 10.3, "lowest_plasma_frequency_eV": 7.0, "highest_plasma_frequency_eV": 7.38, "resistivity_times_mean_free_path_along_best_axis_1e-16_ohm_m2": 9.43, "resistivity_times_mean_free_path_along_worst_axis_1e-16_ohm_m2": 11.2}, "structure": {"cell": {"a": 13.93, "b": 2.842, "c": 10.948, "beta": 123.12}, "sites": [["Cu", "2a", 0, 0, 0], ["Cu", "4i", 0.1694, 0, 0.4957], ["Cu", "4i", 0.2834, 0, 0.2816], ["Au", "2d", 0, 0.5, 0.5], ["Au", "4i", 0.0725, 0, 0.7621], ["Au", "4i", 0.3268, 0, 0.9667], ["Au", "4i", 0.3851, 0, 0.7431]], "relaxed_in": "r²SCAN", "starting_structure": "a calculated one from the Alexandria database"}, "ground_state": {"method": "r²SCAN", "program": "dft", "energy_above_hull_meV_per_atom": 32, "magnetic_order": "none"}, "notes_on_the_results": {"notes": ["The plasma frequency is 7.38 eV at 11° from c, 7.28 along b and 7.00 at 11° from the normal to the bc plane, with a root mean square of 7.22. On their own k-mesh, these sums have 0.27 states per eV and atom at the Fermi level.", "The resistivity times λ is 9.43 × 10⁻¹⁶ Ω m² along b, 10.5 at 3° from c and 11.2 at 3° from the normal to the bc plane, with a harmonic mean of 10.3."]}, "run_times": {"this_property": ["r²SCAN single point with band energies, 11 runs (12 atoms, 300 k-points): from 19 s (bands at 111 k-points) to 61 s (bands at 320 k-points) on 16 vCPUs (Intel Xeon), summing to 7.3 min.", "BoltzTraP2, band interpolation and Boltzmann transport, 4 runs (12 atoms, 9 bands): from 16 s (111 irreducible k-points) to 37 s (2,378 irreducible k-points) on 4 vCPUs (AMD EPYC), summing to 95 s.", "Together these used 2.1 vCPU-hours."]}}